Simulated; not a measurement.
{"formula": "Mn3Fe3Te2O16", "space_group": "P1", "property": "band gap", "method": {"name": "HSE06, without phonons or spin–orbit coupling, but for the values that name the coupling", "program": "dft", "known_error": "In our tests on 44 magnetic insulators of 3d metals, HSE06 missed the measured gap, mostly an edge of absorption, by 0.7 eV on average, and was usually too wide."}, "notes": ["The least direct gap is taken within one spin.", "That is with the moments along c, and is only an estimate, since a magnet's band edges may be other states in the two methods.", "Coordinates of k are in the reciprocal axes of the conventional cell.", "The remaining notes are on the crystal's structure and ground state.", "r²SCAN+U can choose the wrong magnetic order, or give one to a crystal that really has none."], "caution": "The crystal's structure or ground state is in some doubt; see the notes after the results.", "structure": {"cell": {"a": 5.883, "b": 5.925, "c": 9.127, "alpha": 91.4, "beta": 90.98, "gamma": 119.55}, "sites": [["Mn", "1a", 0, 0, 0], ["Mn", "1a", 0.009, 0.5078, 0.0051], ["Mn", "1a", 0.181, 0.3374, 0.5047], ["Fe", "1a", 0.4994, 0.0099, 0.0052], ["Fe", "1a", 0.6752, 0.8297, 0.5043], ["Fe", "1a", 0.6768, 0.336, 0.5007], ["Te", "1a", 0.1676, 0.8228, 0.2813], ["Te", "1a", 0.5, 0.5044, 0.7813], ["O", "1a", 0.012, 0.9859, 0.3937], ["O", "1a", 0.0197, 0.5118, 0.3947], ["O", "1a", 0.146, 0.8166, 0.9055], ["O", "1a", 0.1871, 0.3581, 0.8909], ["O", "1a", 0.2996, 0.1078, 0.1458], ["O", "1a", 0.3061, 0.674, 0.135], ["O", "1a", 0.342, 0.6325, 0.6351], ["O", "1a", 0.3437, 0.2099, 0.6372], ["O", "1a", 0.488, 0.9835, 0.3912], ["O", "1a", 0.4839, 0.4839, 0.4012], ["O", "1a", 0.6555, 0.8249, 0.8915], ["O", "1a", 0.6583, 0.3444, 0.8946], ["O", "1a", 0.7862, 0.6409, 0.648], ["O", "1a", 0.8536, 0.1834, 0.0921], ["O", "1a", 0.8596, 0.1781, 0.5935], ["O", "1a", 0.8709, 0.6516, 0.1423]], "relaxed_in": "r²SCAN+U (U = 1.7 eV on Mn and 2.5 eV on Fe)", "starting_structure": "a calculated one from the Alexandria database"}, "values": {"band_gap_eV": 2.19, "gap_type": "indirect, but nearly direct", "valence_top_at": "zone-boundary point k = (0.5, −0.5, 0)", "conduction_bottom_at": "zone-boundary point k = (0.5, −0.5, 0.5)", "least_direct_gap_eV": 2.22, "least_direct_gap_at": "zone-boundary point k = (0.5, −0.5, 0)", "band_gap_with_spin_orbit_eV": 2.19, "sizes_of_the_largest_moments_within_atomic_spheres_μB": {"Fe": 3.98, "Mn": 3.3, "O": 0.22}}, "ground_state": {"method": "r²SCAN+U", "program": "dft", "energy_above_hull_meV_per_atom": 106, "band_gap_eV": 1.01, "band_gap_with_spin_orbit_eV": 1.01, "magnetic_order": "ferrimagnetic", "kind_of_order_is_decided_in_this_method": false}, "notes_on_the_results": {"notes": ["Both edges belong to the majority spin.", "Spin–orbit coupling doesn't change the gap in r²SCAN+U on this structure, and so is taken not to change HSE06's.", "The remaining notes are on the crystal's structure and ground state.", "The magnetic order is undecided, since the lowest states are too close to rank with confidence.", "The gap depends on the order: in r²SCAN+U and on the same k-points, another state, with opposed spins and no net moment, has a gap that is 0.09 eV narrower."]}, "run_times": {"this_property": ["HSE06 single point with band energies, 2 runs (24 atoms, 32 k-points, spin-polarised): 84 s (bands at 1 k-point) and 1.9 min (bands at 4 k-points) on 16 vCPUs (AMD EPYC)."]}}